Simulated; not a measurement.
{"formula": "KCeCuTe4", "space_group": "P4/nmm", "property": "relaxed structure and formation energy", "method": {"name": "r²SCAN+rVV10", "program": "dft", "known_error": "On compounds with a large volume per atom in our tests, it missed measured formation enthalpies by 0.06 eV per atom and volumes by 1.7% on average. Its competing phases and elements may have used any of our builds. Put on one zero, their energies agreed within 0.13 meV per atom in nine of ten, but about one magnetic run in fifty ended in another state."}, "notes": ["A learned potential took the relaxation's first steps, and DFT finished it. No distortion of lower symmetry was looked for, except any that an order of spins or orbitals brings, so the crystal may be unstable against one.", "The hull is built from a list of measured and predicted phases of these elements, in the same method. Most of those were relaxed by a learned potential and then loosely by DFT, which in a few left the potential's cell as it was.", "In our tests the cohesive energies of 22 transition metals missed by 0.4 eV per atom on average, and a compound carries its elements' errors in proportion.", "The states at the Fermi level are averaged over about 0.1 eV.", "A label such as Te1 counts that element's sites, in the structure's order.", "The formation energy is relative to bcc K, fcc Ce, fcc Cu and trigonal Te.", "Our list of phases has no other structure of this formula, so none was compared.", "r²SCAN leaves the 4f electron of trivalent Ce at the Fermi level, which can make an insulator a metal. A partly filled 4f shell has several states in r²SCAN, and a calculation can end in one that is up to 0.1 eV per atom above the lowest.", "r²SCAN+rVV10 can give a metal moments that are too large, or that the real one lacks, and can choose the wrong order.", "The moment on Ce is the spin alone, without the orbital moment, which opposes the spin and is usually larger."], "caution": "Some of these results are doubtful; see the notes after them.", "structure": {"origin_choice": 2, "cell": {"a": 4.425, "c": 21.108}, "sites": [["K", "2c", 0.25, 0.25, 0.1419], ["Ce", "2c", 0.25, 0.25, 0.5993], ["Cu", "2a", 0.75, 0.25, 0], ["Te", "2c", 0.25, 0.25, 0.4431], ["Te", "2c", 0.25, 0.25, 0.9299], ["Te", "4f", 0.75, 0.25, 0.2809]], "relaxed_in": "r²SCAN+rVV10", "before_relaxation": {"source": "a calculated one from the Materials Project", "space_group": "P4/nmm", "origin_choice": 2, "cell": {"a": 4.457, "c": 21.157}, "sites": [["K", "2c", 0.25, 0.25, 0.1426], ["Ce", "2c", 0.25, 0.25, 0.5999], ["Cu", "2a", 0.75, 0.25, 0], ["Te", "2c", 0.25, 0.25, 0.4434], ["Te", "2c", 0.25, 0.25, 0.93], ["Te", "4f", 0.75, 0.25, 0.2843]]}}, "values": {"formation_energy_eV_per_atom": -0.992, "energy_above_hull_meV_per_atom": 0, "cohesive_energy_eV_per_atom": 3.77, "band_gap_eV": 0.0, "states_at_fermi_level_per_eV_per_atom": 0.33, "unenhanced_sommerfeld_coefficient_mJ_per_K2_per_mol_of_atoms": 0.78, "density_g_per_cm3": 6.05, "volume_Å3_per_atom": 29.52, "magnetic_order": "ferromagnetic", "kind_of_order_is_decided_in_this_method": false, "net_moment_μB_per_formula_unit": 0.92, "dimensions_of_bonding": 3, "is_polar": false, "nearest_neighbours_Å": {"Cu–Te": 2.66, "Te–Te": 3.13, "Ce–Te": 3.25, "K–Te": 3.48}, "neighbours": {"K": "8 Te (4 at 3.48 and 4 at 3.67 Å)", "Ce": "9 Te (4 at 3.25, 1 at 3.30 and 4 at 3.36 Å)", "Cu": "4 Te at 2.66 Å and 4 Cu at 3.13 Å [CuTe₄ tetrahedron]", "Te1": "5 Ce (4 at 3.25 and 1 at 3.30 Å)", "Te2": "4 Cu at 2.66 Å and 4 K at 3.48 Å", "Te3": "4 Te at 3.13 Å, 2 Ce at 3.36 Å and 2 K at 3.67 Å"}, "shortest_distances_of_other_pairs_Å": {"K–Cu": 3.72}, "lowest_mixture_of_other_formulas": [{"formula": "CeTe3", "space_group": "Cmcm", "share_of_atoms": 0.4, "formation_energy_eV_per_atom": -1.173, "structure_is_from": "the Materials Project"}, {"formula": "KCu2Te2", "space_group": "I4/mmm", "share_of_atoms": 0.357, "formation_energy_eV_per_atom": -0.491, "structure_is_by_analogy": true}, {"formula": "KCeTe2", "space_group": "R-3m", "share_of_atoms": 0.171, "formation_energy_eV_per_atom": -1.666, "structure_is_by_analogy": true}, {"formula": "K2Te3", "space_group": "Pnma", "share_of_atoms": 0.071, "formation_energy_eV_per_atom": -0.858, "structure_is_from": "the Materials Project"}], "energy_above_that_mixture_meV_per_atom": 0}, "notes_on_the_results": {"notes": ["Through its 9 Te, Ce shares faces with 4 Ce, edges with 4 Ce, and corners with 4 Ce. Through its 4 Te, Cu shares edges with 4 Cu, and corners with 4 Cu (Cu–Te–Cu 112°). That count leaves out K.", "The relaxed crystal is itself among the listed phases, one from the Materials Project, and the Materials Project or the COD lists a sample in its space group.", "The magnetic order is undecided, since the lowest states are too close to rank with confidence.", "Its bands and formation energy have no values with spin–orbit coupling, since the further runs for that didn't find the crystal's magnetic state again. Those runs have no gap, with the coupling or without it."]}, "run_times": {"relaxation_and_ground_state": ["r²SCAN+rVV10 single point, 2 runs (14 atoms, spin-polarised): 1.8 min (50 k-points, light settings) and 2.0 min (32 k-points) on 4 vCPUs.", "r²SCAN+rVV10 single point, 15 runs (spin-polarised): from 33 s (14 atoms, 128 k-points, light settings) to 5.0 min (28 atoms, 216 k-points) on 16 vCPUs, summing to 23 min.", "r²SCAN+rVV10 relaxation, 4 runs (spin-polarised): from 3.3 min (14 atoms, 98 k-points, 5 steps) to 5.0 min (28 atoms, 50 k-points, 4 steps) on 16 vCPUs, summing to 17 min.", "r²SCAN+rVV10 single point (14 atoms, 128 k-points, light settings): 19 s on 4 vCPUs (Intel Xeon).", "r²SCAN+rVV10 single point, 2 runs (56 atoms, spin-polarised): 3.6 min (36 k-points, light settings) and 18 min (108 k-points) on 16 vCPUs (AMD EPYC).", "r²SCAN+rVV10 relaxation (56 atoms, 108 k-points, spin-polarised, 6 steps): 16 min on 32 vCPUs (AMD EPYC).", "r²SCAN+rVV10 single point with band energies, 3 runs (14 atoms, 432 k-points, bands at 75 k-points, spin-polarised): 99 s to 3.1 min each on 16 vCPUs (AMD EPYC), summing to 6.7 min.", "r²SCAN+rVV10 single point with density of states (14 atoms, 50 k-points, 400-point k-mesh for the density of states, spin-polarised): 93 s on 16 vCPUs (AMD EPYC).", "r²SCAN+rVV10+SOC single point with density of states (14 atoms, 50 k-points, 400-point k-mesh for the density of states): 25 min on 16 vCPUs (AMD EPYC).", "Together these used 34 vCPU-hours."]}}